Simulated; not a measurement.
{"formula": "C6H8NO3P", "space_group": "P2_1", "property": "electric field gradients and quadrupole couplings", "method": {"name": "r²SCAN+rVV10", "program": "dft", "known_error": "In our tests on 74 crystals, 83 quadrupole couplings of various elements lay typically 10% from the measured ones, and within 25% four times in five, though small ones can be far off."}, "notes": ["The gradients are for atoms at rest. Vzz is the tensor's principal value of largest size. A coupling is the size of eQVzz/h, for the isotope's tabulated quadrupole moment Q (Stone, IAEA, INDC(NDS)-0833, 2021). A site's number counts its element's sites in the structure's order.", "Our tests had no ²H, and no ¹⁴N in a molecule. Where water or a CH₃, NH₃ or NH₄ group turns, a measured coupling is an average, and can be far smaller.", "The remaining notes are on the crystal's structure and ground state.", "In a crystal of molecules, the gap in r²SCAN+rVV10 was typically 35 to 45% narrower than by G₀W₀ in our tests."], "caution": "Some of these results are doubtful; see the notes after them.", "values": {"sites": {"C1": {"Vzz_1e21_V_per_m2": 2.68, "asymmetry": 0.19}, "C2": {"Vzz_1e21_V_per_m2": -3.18, "asymmetry": 0.18}, "C3": {"Vzz_1e21_V_per_m2": 3.21, "asymmetry": 0.09}, "C4": {"Vzz_1e21_V_per_m2": 2.73, "asymmetry": 0.17}, "C5": {"Vzz_1e21_V_per_m2": 2.45, "asymmetry": 0.15}, "C6": {"Vzz_1e21_V_per_m2": 3.19, "asymmetry": 0.11}, "H1": {"Vzz_1e21_V_per_m2": 2.1, "asymmetry": 0.08, "isotope": "2H", "quadrupole_coupling_size_MHz": 0.145, "highest_NQR_line_MHz": 0.112}, "H2": {"Vzz_1e21_V_per_m2": 2.84, "asymmetry": 0.07, "isotope": "2H", "quadrupole_coupling_size_MHz": 0.197, "highest_NQR_line_MHz": 0.151}, "H3": {"Vzz_1e21_V_per_m2": 2.11, "asymmetry": 0.05, "isotope": "2H", "quadrupole_coupling_size_MHz": 0.145, "highest_NQR_line_MHz": 0.111}, "H4": {"Vzz_1e21_V_per_m2": 2.83, "asymmetry": 0.07, "isotope": "2H", "quadrupole_coupling_size_MHz": 0.196, "highest_NQR_line_MHz": 0.15}, "H5": {"Vzz_1e21_V_per_m2": 2.09, "asymmetry": 0.07, "isotope": "2H", "quadrupole_coupling_size_MHz": 0.145, "highest_NQR_line_MHz": 0.111}, "H6": {"Vzz_1e21_V_per_m2": 2.78, "asymmetry": 0.07, "isotope": "2H", "quadrupole_coupling_size_MHz": 0.192, "highest_NQR_line_MHz": 0.148}, "H7": {"Vzz_1e21_V_per_m2": 2.83, "asymmetry": 0.05, "isotope": "2H", "quadrupole_coupling_size_MHz": 0.195, "highest_NQR_line_MHz": 0.149}, "H8": {"Vzz_1e21_V_per_m2": 2.31, "asymmetry": 0.1, "isotope": "2H", "quadrupole_coupling_size_MHz": 0.16, "highest_NQR_line_MHz": 0.124}, "P": {"Vzz_1e21_V_per_m2": 3.25, "asymmetry": 0.07}, "O1": {"Vzz_1e21_V_per_m2": 7.82, "asymmetry": 0.18, "isotope": "17O", "quadrupole_coupling_size_MHz": 4.84, "highest_NQR_line_MHz": 1.44}, "O2": {"Vzz_1e21_V_per_m2": 10.9, "asymmetry": 0.83, "isotope": "17O", "quadrupole_coupling_size_MHz": 6.72, "highest_NQR_line_MHz": 1.83}, "O3": {"Vzz_1e21_V_per_m2": 7.86, "asymmetry": 0.24, "isotope": "17O", "quadrupole_coupling_size_MHz": 4.86, "highest_NQR_line_MHz": 1.44}, "N": {"Vzz_1e21_V_per_m2": 3.4, "asymmetry": 0.22, "Vzz_axis": "towards a neighbouring C", "isotope": "14N", "quadrupole_coupling_size_MHz": 1.68, "highest_NQR_line_MHz": 1.35}}}, "structure": {"cell": {"a": 7.02, "b": 6.102, "c": 8.475, "beta": 100.33}, "sites": [["C", "2a", 0.1746, 0, 0.4322], ["C", "2a", 0.2104, 0.1317, 0.3072], ["C", "2a", 0.2127, 0.08, 0.5877], ["C", "2a", 0.2842, 0.3421, 0.3348], ["C", "2a", 0.2871, 0.2912, 0.6185], ["C", "2a", 0.323, 0.4209, 0.4913], ["H", "2a", 0.0404, 0.9575, 0.1258], ["H", "2a", 0.117, 0.8363, 0.4077], ["H", "2a", 0.1726, 0.1608, 0.0572], ["H", "2a", 0.1853, 0.9765, 0.6851], ["H", "2a", 0.2835, 0.9297, 0.131], ["H", "2a", 0.3146, 0.442, 0.2362], ["H", "2a", 0.3819, 0.5843, 0.5146], ["H", "2a", 0.4088, 0.7031, 0.9196], ["P", "2a", 0.3374, 0.3801, 0.8236], ["O", "2a", 0.1672, 0.3215, 0.9029], ["O", "2a", 0.3593, 0.6361, 0.8102], ["O", "2a", 0.4714, 0.7795, 0.0955], ["N", "2a", 0.1736, 0.0412, 0.1465]], "relaxed_in": "r²SCAN+rVV10", "starting_structure": "a measured one from the Crystallography Open Database"}, "ground_state": {"method": "r²SCAN+rVV10", "program": "dft", "energy_above_hull_meV_per_atom": 132, "magnetic_order": "none"}, "notes_on_the_results": {"notes": ["By Löwdin's projections, N's p orbital along the axis of Vzz holds 1.25 electrons, and the two across it 1.44 each on average. These counts move charge from anions to cations, so they compare only between sites with like neighbours, and to about 0.03 electron. In our tests an imbalance of under 0.2 electron followed the gradient poorly.", "Where the asymmetry is near 1, Vzz's sign and axis say little."]}, "run_times": {"this_property": ["r²SCAN+rVV10 single point with electric field gradients (38 atoms, 120 k-points): 15 s on 16 vCPUs (AMD EPYC).", "r²SCAN+rVV10 single point (38 atoms, 120 k-points): 23 s on 16 vCPUs (AMD EPYC).", "Together these used 10 vCPU-minutes."]}}